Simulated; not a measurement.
{"formula": "SrAg2Sn2", "space_group": "I4/mmm", "property": "surface energy and work function", "of": {"face": "(0 0 1)", "termination": "half a plane of Ag, with Sn at 1.50 Å beneath it as cut"}, "method": {"name": "r²SCAN on a slab", "program": "dft", "known_error": "In our r²SCAN tests, work functions were 0.2 eV too low on average and up to 0.7 (37 faces of 16 crystals), and five elements' mean surface energies within 21% of measurement; compounds' are untested."}, "notes": ["The surface stress is rough: in our test on one face of a metal, it went from 0.8 to 1.9 N/m with the mesh and the thickness.", "The cut leaves half of one plane on each side, and a face that ends in a whole plane can have very different values.", "The cut breaks 18.1 Ag–Sn (2.78 Å), 18.1 Sr–Ag (3.74 Å) and 9.1 Ag–Ag (3.32 Å) bonds per nm², for the two new faces together.", "The slab is bare and stoichiometric. A learned potential (PET-OMat) chose its cut and starting positions, from which r²SCAN relaxed it. A reconstruction may have been missed, and no other thickness was tried.", "The values leave out spin–orbit coupling."], "values": {"surface_energy_J_per_m2": 0.83, "work_function_eV": 4.29, "tensile_surface_stress_averaged_over_directions_N_per_m": 0.7, "outer_atoms_move_out_from_slab_middle_A": {"Ag": -0.65}}, "structure": {"cell": {"a": 4.697, "c": 11.631}, "sites": [["Sr", "2a", 0, 0, 0], ["Ag", "4d", 0, 0.5, 0.25], ["Sn", "4e", 0, 0, 0.3787]], "relaxed_in": "r²SCAN", "starting_structure": "a measured one from the Crystallography Open Database", "slab": {"atoms": 30, "thickness_A": 17.4, "surface_cell": {"a": 6.64, "b": 6.64, "gamma": 90.0}}}, "ground_state": {"method": "r²SCAN", "program": "dft", "energy_above_hull_meV_per_atom": 0, "magnetic_order": "none"}, "notes_on_the_results": {"notes": ["Another cut of this face gives 0.83 J/m², as the mean of its two sides.", "Another cut of this face gives 0.9 J/m²."]}, "run_times": {"this_property": ["The learned potential PET-OMat, first guess at the structure, which DFT may not use (5 atoms): 10 s on 4 vCPUs (AMD EPYC).", "The learned potential PET-OMat, screening and relaxations of candidate slabs, 3 runs (at most 112 atoms): from 56 s (1 face) to 3.6 min (13 faces) on 16 vCPUs, summing to 5.5 min.", "r²SCAN relaxation in a fixed cell, 6 runs (cell with vacuum): from 43 s (30 atoms, 36 k-points, 5 steps) to 82 s (40 atoms, 24 k-points, 7 steps) on 16 vCPUs (AMD EPYC), summing to 6.5 min.", "r²SCAN single point, 10 runs: from 23 s (10 atoms, 972 k-points) to 98 s (20 atoms, 144 k-points, cell with vacuum) on 16 vCPUs (AMD EPYC), summing to 9.2 min.", "r²SCAN single point, 2 runs (5 atoms): 61 s (2,160 k-points) and 87 s (1,584 k-points) on 4 vCPUs (AMD EPYC).", "Together these used 5.8 vCPU-hours.", "These runs were for 6 cuts of its faces together."]}}